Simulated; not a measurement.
{"formula": "C34H42Cl2N2", "space_group": "P-1", "property": "Bader charges", "method": {"name": "r²SCAN+rVV10, with Bader's analysis of the density", "program": "our DFT code", "known_error": "In our tests on over 100 crystals, our DFT code's and VASP's mean charges of an element differed by 0.01 e in the median, and by about 0.3 e at most, in perchlorates, where our DFT code's match a calculation with all the electrons."}, "notes": ["Sites are numbered by element in the order of the structure's list, and are given only where an element's atoms differ by 0.05 e or more.", "A Bader charge is not an oxidation state: in a salt it's usually smaller, and in an alloy it also counts how the atoms share the space.", "Our own script averages the atoms' charges, and gives any maximum of the density on a bond between two like atoms of a non-metal or metalloid to those atoms.", "The remaining notes are on the crystal's structure and ground state.", "In a crystal of molecules, the gap in r²SCAN+rVV10 was typically 35 to 45% narrower than by G₀W₀ in our tests."], "structure": {"cell": {"a": 6.253, "b": 10.129, "c": 10.949, "alpha": 83.44, "beta": 81.84, "gamma": 83.48}, "sites": [["C", "2i", 0.001, 0.334, 0.3489], ["C", "2i", 0.0395, 0.9241, 0.5034], ["C", "2i", 0.0412, 0.5238, 0.7134], ["C", "2i", 0.0557, 0.5286, 0.8509], ["C", "2i", 0.1116, 0.8203, 0.3011], ["C", "2i", 0.1838, 0.7496, 0.6636], ["C", "2i", 0.1843, 0.8927, 0.3853], ["C", "2i", 0.1995, 0.7514, 0.8022], ["C", "2i", 0.2415, 0.6099, 0.8648], ["C", "2i", 0.2363, 0.7965, 0.1884], ["C", "2i", 0.2555, 0.4575, 0.6521], ["C", "2i", 0.3871, 0.9416, 0.3544], ["C", "2i", 0.3976, 0.6817, 0.6019], ["C", "2i", 0.4412, 0.5397, 0.6647], ["C", "2i", 0.4375, 0.8457, 0.1609], ["C", "2i", 0.4559, 0.5449, 0.8025], ["C", "2i", 0.4857, 0.0818, 0.757], ["H", "2i", 0.0147, 0.3382, 0.4471], ["H", "2i", 0.046, 0.218, 0.6764], ["H", "2i", 0.0475, 0.801, 0.8467], ["H", "2i", 0.0606, 0.9405, 0.6819], ["H", "2i", 0.0923, 0.5337, 0.2967], ["H", "2i", 0.0845, 0.427, 0.8958], ["H", "2i", 0.0978, 0.4265, 0.1028], ["H", "2i", 0.1077, 0.1277, 0.4919], ["H", "2i", 0.1553, 0.2856, 0.3065], ["H", "2i", 0.1775, 0.7407, 0.1235], ["H", "2i", 0.2526, 0.6139, 0.9631], ["H", "2i", 0.2456, 0.4494, 0.5542], ["H", "2i", 0.2881, 0.3559, 0.6963], ["H", "2i", 0.3308, 0.8108, 0.812], ["H", "2i", 0.3288, 0.0434, 0.7803], ["H", "2i", 0.3891, 0.6788, 0.5031], ["H", "2i", 0.4489, 0.9993, 0.4168], ["H", "2i", 0.4058, 0.5077, 0.3796], ["H", "2i", 0.4116, 0.3972, 0.1866], ["H", "2i", 0.4911, 0.4441, 0.8475], ["H", "2i", 0.4707, 0.2579, 0.3912], ["N", "2i", 0.1499, 0.8909, 0.6132], ["Cl", "2i", 0.4012, 0.1839, 0.9785]], "relaxed_in": "r²SCAN+rVV10", "starting_structure": "a measured one from the Crystallography Open Database"}, "values": {"mean_charges_e": {"C": 0.05, "H": 0.02, "N": -1.08, "Cl": -0.27}, "charges_of_unlike_sites_e": {"C1": -0.01, "C2": 0.4, "C3": 0.04, "C4": 0.01, "C5": -0.05, "C6": 0.38, "C7": -0.02, "C8": 0.0, "C9": 0.05, "C10": 0.0, "C11": 0.0, "C12": -0.03, "C13": 0.0, "C14": 0.04, "C15": 0.03, "C16": 0.01, "C17": 0.0, "H1": -0.01, "H2": 0.06, "H3": -0.02, "H4": 0.36, "H5": -0.01, "H6": -0.01, "H7": -0.01, "H8": 0.0, "H9": -0.01, "H10": 0.07, "H11": -0.01, "H12": -0.01, "H13": -0.01, "H14": 0.01, "H15": 0.07, "H16": 0.0, "H17": 0.08, "H18": -0.01, "H19": -0.01, "H20": 0.0, "H21": -0.01}, "mean_basin_volumes_Å3": {"C": 8.6, "H": 6.6, "N": 12.3, "Cl": 32.1}}, "ground_state": {"method": "r²SCAN+rVV10", "program": "our DFT code", "energy_above_hull_meV_per_atom": 142, "magnetic_order": "none"}, "notes_on_the_results": {"notes": ["The basins leave out 3% of the cell, where the density is under 0.001 electrons per bohr³."]}, "run_times": {"this_property": ["Our DFT code, r²SCAN+rVV10 single point with Bader charges (80 atoms, 64 k-points): 47 s on 16 vCPUs (AMD EPYC)."]}}